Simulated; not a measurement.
{"formula": "BaDy2O4", "space_group": "Pnma", "property": "band gap", "method": {"name": "HSE06, without phonons or spin–orbit coupling", "program": "our DFT code"}, "notes": ["Real 4f levels can lie within the gap, and absorb light below it.", "The remaining notes are on the crystal's structure and ground state.", "Dy is calculated as trivalent, with its 4f electrons held in the core, so their moment and levels are left out. Its PAW file is pslibrary's, regenerated with an added f projector that was set by agreement with VASP."], "caution": "The crystal's structure or ground state is in some doubt; see the notes after the results.", "values": {"band_gap_eV": 4.75, "gap_type": "direct", "valence_top_at": "Γ", "conduction_bottom_at": "Γ", "least_direct_gap_eV": 4.75}, "structure": {"cell": {"a": 10.405, "b": 3.453, "c": 12.108}, "sites": [["Ba", "4c", 0.2471, 0.25, 0.149], ["Dy", "4c", 0.0742, 0.25, 0.389], ["Dy", "4c", 0.0777, 0.25, 0.8908], ["O", "4c", 0.0704, 0.25, 0.5744], ["O", "4c", 0.2902, 0.25, 0.8408], ["O", "4c", 0.3841, 0.25, 0.5181], ["O", "4c", 0.4817, 0.25, 0.2828]], "relaxed_in": "r²SCAN", "starting_structure": "a calculated one from the Materials Project"}, "ground_state": {"method": "r²SCAN", "program": "our DFT code", "energy_above_hull_meV_per_atom": 0, "band_gap_eV": 3.78, "magnetic_order_without_4f_moments": "none"}, "notes_on_the_results": {"notes": ["The remaining notes are on the crystal's structure and ground state.", "Learned potentials relaxed some other structures of this formula and put them higher, and DFT didn't calculate them, so one may still be lower."], "on_the_method": {"known_error": "In our tests on crystals other than halides to which it gave 4 to 6 eV, HSE06 missed 14 measured band gaps by 0.4 eV on average, nearly always too narrow, and 28 edges of absorption by as much, either way."}}, "run_times": {"this_property": ["Our DFT code, HSE06 single point with band energies (28 atoms, 12 k-points, bands at 4 k-points): 3.3 min on 16 vCPUs (AMD EPYC)."]}}